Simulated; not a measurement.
{"formula": "Hg2TeO3", "space_group": "Pma2", "property": "phonon spectrum", "method": {"name": "harmonic phonons by finite displacements in r²SCAN+rVV10", "program": "Our DFT code for the forces and phonopy 4.13 for the interpolation, with our own scripts for the force constants and sums", "known_error": "In our tests of r²SCAN, 11 of 136 crystals with a measured structure had an imaginary mode, and in 7 crystals whose lowest mode was at 20i to 73i cm⁻¹, VASP's lay within 9 cm⁻¹ of it."}, "notes": ["The force constants are from frozen waves at 8 distinct wavevectors, on a superlattice that is at least 7 Å across.", "The LO–TO splitting is from Born charges and ε∞ found by perturbation theory in our DFT code with r²SCAN.", "The optical frequencies at Γ are without the shift of the longitudinal modes.", "The zone's boundary is listed only where a wave doubles the cell.", "The dispersion's lines are in the reciprocal axes of the conventional cell, and run from Γ up to the wave that doubles the primitive cell. A point with * is interpolated, which is least sure for the lowest branches, and can make a real mode imaginary. At ζ = 0 the longitudinal modes have their shift for that direction. On a superlattice under 10 Å across, a low mode with * can be off by half or more, as one was in our test of HfVGe.", "A negative frequency is an imaginary one.", "Wavevectors q are in the reciprocal axes of the conventional cell.", "The values leave out spin–orbit coupling.", "The remaining notes are on the crystal's structure and ground state.", "The gap in r²SCAN+rVV10 is typically 20 to 30% too narrow, by our tests."], "caution": "Some of these results are doubtful; see the notes after them.", "structure": {"cell": {"a": 11.258, "b": 5.841, "c": 3.546}, "sites": [["Hg", "4d", 0.0605, 0.1849, 0], ["Te", "2c", 0.25, 0.5612, 0.4166], ["O", "2c", 0.25, 0.2491, 0.5208], ["O", "4d", 0.1244, 0.5339, 0.053]], "relaxed_in": "r²SCAN+rVV10", "starting_structure": "a calculated one from the Materials Project"}, "values": {"has_imaginary_modes": true, "most_imaginary_frequency_cm-1": -123, "most_imaginary_at": "q = (0, 1/2, 1/2)", "highest_frequency_cm-1": 737, "optical_frequencies_at_gamma_cm-1": [-25, 13, 23, 43, 46, 48, 49, 56, 61, 68, 96, 97, 141, 164, 193, 196, 210, 228, 240, 242, 245, 285, 291, 400, 416, 431, 433, 582, 606, 629, 668, 721, 723], "highest_longitudinal_frequency_at_gamma_cm-1": 735, "frequencies_at_zone_boundary_cm-1": {"q = (0, 1/2, 1/2)": [-123, -73, 27, 34, 38, 38, 45, 46, 52, 59, 69, 76, 115, 122, 125, 143, 153, 156, 159, 181, 225, 232, 264, 267, 319, 333, 395, 423, 424, 448, 540, 580, 626, 643, 718, 722], "q = (0, 0, 1/2)": [-123, -74, 25, 34, 37, 43, 45, 48, 54, 54, 56, 59, 123, 124, 127, 144, 146, 147, 171, 187, 213, 247, 262, 266, 308, 340, 393, 400, 425, 429, 536, 607, 626, 663, 714, 718], "q = (1/2, 1/2, 1/2)": [-101, -101, 32, 32, 36, 36, 46, 46, 54, 54, 72, 72, 122, 122, 135, 135, 149, 149, 170, 170, 232, 232, 265, 265, 326, 326, 404, 404, 442, 442, 558, 558, 637, 637, 720, 720], "q = (1/2, 0, 1/2)": [-101, -101, 29, 29, 43, 43, 48, 48, 54, 54, 54, 54, 124, 124, 131, 131, 148, 148, 178, 178, 231, 231, 264, 264, 323, 323, 397, 397, 427, 427, 565, 565, 652, 652, 716, 716], "q = (0, 1/2, 0)": [-30, 15, 18, 19, 23, 35, 38, 47, 57, 58, 62, 65, 65, 87, 100, 140, 145, 190, 193, 220, 235, 235, 237, 242, 289, 294, 399, 431, 447, 472, 587, 601, 623, 623, 728, 737], "q = (1/2, 1/2, 0)": [-17, -17, 15, 15, 34, 34, 47, 47, 53, 53, 59, 59, 81, 81, 113, 113, 172, 172, 216, 216, 229, 229, 240, 240, 291, 291, 412, 412, 462, 462, 594, 594, 624, 624, 732, 732], "q = (1/2, 0, 0)": [-13, -13, 22, 22, 30, 30, 38, 38, 52, 52, 55, 55, 100, 100, 119, 119, 182, 182, 217, 217, 238, 238, 241, 241, 288, 288, 414, 414, 432, 432, 615, 615, 660, 660, 722, 722]}, "dispersion_cm-1": {"(ζ, 0, 0)": {"ζ = 0": [-25, 0, 0, 0, 23, 27, 46, 47, 48, 49, 56, 61, 96, 97, 110, 141, 164, 196, 202, 228, 233, 240, 242, 245, 285, 291, 412, 416, 431, 433, 606, 629, 648, 668, 721, 723], "ζ = 1/4*": [-21, -6, 13, 20, 25, 27, 41, 46, 49, 51, 55, 59, 98, 99, 112, 132, 171, 191, 207, 225, 234, 239, 241, 243, 286, 290, 413, 415, 431, 433, 608, 624, 653, 666, 721, 723], "ζ = 1/2": [-13, -13, 22, 22, 30, 30, 38, 38, 52, 52, 55, 55, 100, 100, 119, 119, 182, 182, 217, 217, 238, 238, 241, 241, 288, 288, 414, 414, 432, 432, 615, 615, 660, 660, 722, 722]}, "(0, ζ, 0)": {"ζ = 0": [-25, 0, 0, 0, 13, 23, 43, 46, 48, 50, 58, 61, 68, 96, 97, 145, 164, 193, 196, 210, 228, 240, 242, 245, 290, 291, 400, 416, 433, 473, 582, 607, 629, 668, 723, 735], "ζ = 1/4*": [-28, 12, 20, 24, 26, 38, 40, 45, 49, 52, 58, 61, 66, 93, 100, 141, 145, 193, 194, 220, 230, 235, 240, 244, 289, 293, 404, 429, 432, 472, 583, 603, 627, 646, 726, 736], "ζ = 1/2": [-30, 15, 18, 19, 23, 35, 38, 47, 57, 58, 62, 65, 65, 87, 100, 140, 145, 190, 193, 220, 235, 235, 237, 242, 289, 294, 399, 431, 447, 472, 587, 601, 623, 623, 728, 737]}, "(0, 0, ζ)": {"ζ = 0": [-25, 0, 0, 0, 13, 23, 43, 46, 49, 56, 58, 62, 68, 97, 98, 141, 164, 193, 204, 210, 228, 240, 245, 282, 285, 337, 400, 416, 431, 433, 582, 606, 661, 668, 721, 723], "ζ = 1/4*": [-28, -13, 21, 32, 32, 37, 42, 44, 52, 52, 56, 79, 95, 101, 119, 134, 143, 155, 194, 198, 223, 244, 259, 264, 318, 348, 396, 406, 424, 428, 559, 611, 633, 662, 717, 720], "ζ = 1/2": [-123, -74, 25, 34, 37, 43, 45, 48, 54, 54, 56, 59, 123, 124, 127, 144, 146, 147, 171, 187, 213, 247, 262, 266, 308, 340, 393, 400, 425, 429, 536, 607, 626, 663, 714, 718]}}, "density_of_states": {"bin_width_cm-1": 40, "percent_of_modes": [12, 18, 6, 8, 6, 6, 6, 3, 3, 1, 8, 2, 0, 1, 3, 4, 3, 2, 4], "percent_imaginary": 3.9}, "mean_frequency_cm-1": null, "zero_point_energy_meV_per_atom": null, "vibrational_entropy_J_per_K_mol_atoms": null, "isochoric_heat_capacity_J_per_K_mol_atoms": null}, "ground_state": {"method": "r²SCAN+rVV10", "program": "our DFT code", "energy_above_hull_meV_per_atom": 46, "magnetic_order": "none"}, "notes_on_the_results": {"notes": ["There are imaginary modes at 8 of the 8 wavevectors that were calculated. The lowest calculated mode is 123i cm⁻¹ at q = (0, 1/2, 1/2). It has 90% of its kinetic energy on O. O moves furthest. So the crystal would distort at 0 K, unless zero-point motion prevents it. Heat can make such a structure stable, which harmonic phonons can't show.", "The sums over the modes don't count as values, since they need every mode to be real. With every imaginary mode, which is 3.9% of all, taken as a real one of the same size, the sums over the zone give a mean frequency of 246 cm⁻¹, a zero-point energy of 45.8 meV per atom, and at 298 K an entropy of 35.5 and a heat capacity of 21.1 J/(K·mol of atoms). The lowest gap in the spectrum runs from 348 to 393 cm⁻¹.", "The remaining notes are on the crystal's structure and ground state.", "The crystal lies 46 meV per atom above another structure of this formula, one built by analogy with a form of Hg₂SeO₃, in space group Ibam."]}, "run_times": {"this_property": ["Our DFT code, r²SCAN+rVV10 single point (12 atoms, 96 k-points): 23 s on 4 vCPUs (AMD EPYC).", "Our DFT code, r²SCAN+rVV10 single point, 91 runs: from 7 s (12 atoms, 96 k-points) to 21 s (24 atoms, 48 k-points) on 16 vCPUs (AMD EPYC), summing to 24 min.", "Our DFT code, r²SCAN DFPT permittivity and Born charges with their ground state (12 atoms, 64 k-points, further k-points of its own for the field's response): 26 s on 16 vCPUs (AMD EPYC).", "phonopy, phonon spectrum and thermal properties from given force constants (12 atoms): 2 s on 4 vCPUs (AMD EPYC).", "phonopy, phonon density of states from given force constants (12 atoms): 1 s on 4 vCPUs (AMD EPYC).", "phonopy, phonon dispersion from given force constants (12 atoms): 1 s on 4 vCPUs (AMD EPYC).", "Together these used 6.6 vCPU-hours."]}}